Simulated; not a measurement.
{"formula": "Y2PdCu3Ge4", "space_group": "P-4m2", "property": "plasma frequency and Fermi velocity", "method": {"name": "r²SCAN", "program": "The DFT code and BoltzTraP2 26.3.1", "known_error": "In our tests on 28 metals, its plasma frequencies missed the measured ones by 13% in the median and were mostly too high, most of all in the magnets Fe and FeSn, at 1.7 and 2.6 times the measured."}, "notes": ["BoltzTraP2 interpolated the bands from 5037 irreducible k-points. The sums over the Fermi surface are at 300 K, without spin–orbit coupling. The plasma frequency is Drude's, unscreened. All electrons are taken to have one mean free path λ, which isn't calculated. Correlations that make electrons heavier are left out."], "structure": {"cell": {"a": 4.136, "c": 10.03}, "sites": [["Y", "2g", 0, 0.5, 0.2514], ["Pd", "1a", 0, 0, 0], ["Cu", "1b", 0.5, 0.5, 0], ["Cu", "2g", 0, 0.5, 0.6298], ["Ge", "1c", 0.5, 0.5, 0.5], ["Ge", "1d", 0, 0, 0.5], ["Ge", "2g", 0, 0.5, 0.8633]], "relaxed_in": "r²SCAN", "starting_structure": "a calculated one from the Alexandria database"}, "values": {"plasma_frequency_eV": 4.75, "rms_fermi_velocity_1e5_m_per_s": 6.69, "resistivity_times_mean_free_path_1e-16_ohm_m2": 15.6, "lowest_plasma_frequency_eV": 4.2, "highest_plasma_frequency_eV": 5.0, "resistivity_times_mean_free_path_along_best_axis_1e-16_ohm_m2": 14.0, "resistivity_times_mean_free_path_along_worst_axis_1e-16_ohm_m2": 20.3}, "ground_state": {"method": "r²SCAN", "program": "dft", "energy_above_hull_meV_per_atom": 50, "magnetic_order": "none"}, "notes_on_the_results": {"notes": ["The plasma frequency is 5.00 eV in the ab plane and 4.20 along c, with a root mean square of 4.75. On their own k-mesh, these sums have 0.33 states per eV and atom at the Fermi level.", "The resistivity times λ is 14.0 × 10⁻¹⁶ Ω m² in the ab plane and 20.3 along c, with a harmonic mean of 15.6."]}, "run_times": {"this_property": ["r²SCAN single point with band energies (10 atoms, 256 k-points, bands at 56 k-points): 43 s on 4 vCPUs (Intel Xeon).", "r²SCAN single point with band energies, 14 runs (10 atoms, 256 k-points): from 15 s (bands at 126 k-points) to 32 s (bands at 1,259 k-points) on 16 vCPUs, summing to 5.3 min.", "BoltzTraP2, band interpolation and Boltzmann transport, 5 runs (10 atoms, 5 bands): from 5 s (56 irreducible k-points) to 28 s (1,904 irreducible k-points) on 4 vCPUs (AMD EPYC), summing to 57 s.", "BoltzTraP2, band interpolation and Boltzmann transport (10 atoms, 5 bands, 5,037 irreducible k-points): 2.1 min on 32 vCPUs (AMD EPYC).", "Together these used 2.7 vCPU-hours."]}}